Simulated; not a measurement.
{"formula": "Zn2MnAl3S8", "space_group": "R-3m", "property": "band gap", "method": {"name": "HSE06, without phonons or spin–orbit coupling", "program": "dft", "known_error": "In our tests HSE06 and r²SCAN disagreed on which magnets are half-metals, as on Co₂MnSi and Co₂FeSi, and we have no test of one spin's gap against measurement."}, "notes": ["HSE06 exaggerates a metal's splitting of the spins, and can make a half-metal of one that really has no such gap, or no moments.", "The calculation keeps the crystal's symmetry, so it could miss a gap that needs orbitals or charges to order, or atoms to pair.", "The remaining notes are on the crystal's structure and ground state.", "Without a U, r²SCAN can turn an insulating sulfide or selenide with moments into a metal, as r²SCAN did GaV₄S₈ in our tests, though most such metals had no gap in HSE06 either.", "r²SCAN can give a metal moments that are too large, or that the real one lacks, and can choose the wrong order."], "caution": "The crystal's structure or ground state is in some doubt; see the notes after the results.", "structure": {"cell": {"a": 7.101, "c": 17.364}, "sites": [["Zn", "6c", 0, 0, 0.3755], ["Mn", "3a", 0, 0, 0], ["Al", "9d", 0.5, 0, 0.5], ["S", "6c", 0, 0, 0.241], ["S", "18h", 0.1554, 0.8446, 0.0879]], "relaxed_in": "r²SCAN", "starting_structure": "a calculated one, made by putting other elements into a structure from the Materials Project or the Crystallography Open Database and relaxing it with the learned potential PET-OMat"}, "values": {"band_gap_eV": 0.0, "gap_of_one_spin_eV": 2.89}, "ground_state": {"method": "r²SCAN", "program": "dft", "energy_above_hull_meV_per_atom": 13, "band_gap_eV": 0.0, "magnetic_order": "ferromagnetic"}, "notes_on_the_results": {"notes": ["It is a half-metal in HSE06: the minority spin has a gap of 2.89 eV, with the Fermi level about 1.2 eV above the gap's lower edge.", "In r²SCAN it is a half-metal too.", "The remaining notes are on the crystal's structure and ground state.", "The Mn ions lie on a symmetry axis and, by a rough count from the net moment, may have their d level partly filled. Uniform strains that split it led to no clearly lower state, but no run started from a Jahn–Teller distortion that alternates from ion to ion. So r²SCAN could have missed a gap that needs such a distortion, or an order of the orbitals or charges.", "The ground state's Fermi level lies about 0.4 eV below a gap of about 0.4 eV, with 1 hole between them for every 14 atoms."]}, "run_times": {"this_property": ["HSE06 single point with band energies, 2 runs (14 atoms, 4×4×4 k-mesh, bands at 3 k-points, spin-polarised): 2.3 min each on 16 vCPUs (AMD EPYC).", "PBEsol+U single point, 2 runs (14 atoms, 2×2×2 k-mesh, spin-polarised): 7 s each on 4 vCPUs (AMD EPYC).", "PBEsol+U search for the lowest filling of the orbitals (14 atoms, 2×2×2 k-mesh, spin-polarised, light settings): 4 s on 4 vCPUs (AMD EPYC).", "Together these used 75 vCPU-minutes."]}}